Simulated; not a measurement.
{"material": "amorphous Si₆₇La₂₇Ba₆ oxide", "family": "optical oxide films and glasses", "design": {"base": "Si", "second": "La", "second_percent": 27, "third": "Ba", "third_percent": 6, "fourth": null, "fourth_percent": 0}, "nominal_atomic_percent": {"Ba": 2.14, "La": 9.63, "O": 64.35, "Si": 23.89}, "method": "One cell of this glass, which learned potentials quenched from the melt and DFT then relaxed. One cell's values scatter about the glass's. Springs kept the hot anions from pairing. So fast a quench leaves more disorder than a real glass has, and the composition may really crystallise or unmix. VASP then calculated the cells in r²SCAN+rVV10 at one k-point, without spin. A cell counts as relaxed if no force is over 0.15 eV/Å. A learned potential proposes how the ions follow a strain or a field, and directions in which it slides are pinned. That can leave one cell's modulus a fifth too high. The moduli are Voigt's averages, an upper bound. Neighbours are counted within 1.32 times the cation's usual distance to its three nearest anions, and their means are over the cations. The mean bond length averages each kind of bond's median. The formation energy is from the elements' crystals and molecules, whose runs had their own cutoff and k-meshes, with no correction. The electrons' responses are plain r²SCAN's. The spectrum is of independent electrons on a finer mesh, with the empty bands raised by HSE06's shift. Tauc's line is fitted where α is 30,000 to 200,000 per cm, and no gap is given where it ends well below the cells' lowest transitions. The index is at 633 nm, from ε∞ in a finite field, with that spectrum's dispersion.", "check_against_measurements": {"summary": "Against measurements on dense films and bulk glasses of oxides and oxynitrides, this method's mean error, and its root-mean-square error in a change, were: density 1% low and 5% (45 cases); Young's modulus 18% low and 21% (29 cases); index 1% high and 3% (34 cases); dielectric constant κ 3% low and 37% (76 cases); Tauc gap 13% low and 23% (31 cases, and 1 with no value). Over amorphous materials of all sorts, they were 1% high and 2% for 50 bond lengths, and 1% high and 13% for 53 coordination numbers. No formation energy or thermal conductivity was compared.", "properties": {"density": {"bar": "met", "least_change_taken_as_resolved": "12%"}, "Young's modulus": {"bar": "missed, with an error in a change of 21% (23% among films), against a bar of 11% and 64% for predicting no change", "least_change_taken_as_resolved": "26%"}, "refractive index": {"bar": "missed, with an error in a change of 4.1% among films, against a bar of 3.5% and 19% for predicting no change", "least_change_taken_as_resolved": "7%"}, "dielectric constant κ": {"bar": "missed, with an error in a change of 37% (45% among films), against a bar of 15% and 90% for predicting no change", "least_change_taken_as_resolved": "57%"}, "Tauc gap": {"bar": "missed, with an error in a change of 23%, against a bar of 9% and 39% for predicting no change", "least_change_taken_as_resolved": "26%"}, "mean bond length": {"bar": "missed, with an error in a change of 2.7% among films, against a bar of 2% and 22% for predicting no change", "least_change_taken_as_resolved": "4%"}, "mean coordination number": {"bar": "missed, with an error in a change of 13% (15% among films), against a bar of 10% and 69% for predicting no change", "least_change_taken_as_resolved": "17%"}}}, "atoms_in_the_cell": {"Ba": 3, "La": 8, "O": 63, "Si": 24}, "density_g_per_cm3": 3.905, "youngs_modulus_gpa": 65.079, "mean_coordination": 5.2, "mean_bond_length_angstrom": 2.122, "formation_energy_ev_per_atom": -3.201, "bulk_modulus_gpa": 51.014, "shear_modulus_gpa": 25.276, "failures": [], "structure_from_the_learned_potential": {"cubic_cell_side_angstrom": 11.114, "positions_angstrom": {"Ba": [[3.252, 2.407, 4.822], [11.051, 10.019, 10.029], [10.531, 4.14, 10.908]], "La": [[4.866, 6.595, 6.866], [2.463, 7.02, 2.239], [3.483, 9.101, 9.713], [6.274, 4.283, 10.152], [10.593, 3.516, 4.226], [8.409, 1.351, 8.249], [1.618, 8.948, 5.436], [7.344, 5.505, 3.172]], "O": [[8.818, 4.04, 8.222], [8.302, 3.364, 3.969], [7.218, 3.025, 6.304], [1.325, 4.62, 4.781], [2.186, 3.08, 9.3], [0.169, 4.01, 7.238], [1.709, 5.571, 9.41], [7.168, 1.467, 1.852], [0.302, 7.258, 2.997], [10.807, 8.47, 6.634], [0.396, 10.805, 1.568], [9.848, 1.739, 1.443], [2.692, 6.986, 4.665], [9.841, 6.892, 0.813], [0.305, 1.449, 3.567], [1.327, 5.031, 1.264], [8.691, 7.27, 3.142], [9.77, 5.05, 2.594], [10.575, 1.995, 8.889], [3.489, 8.993, 7.159], [9.031, 5.173, 6.169], [8.461, 11.09, 0.076], [8.231, 5.668, 10.258], [7.008, 6.943, 0.92], [9.688, 10.539, 7.919], [2.166, 9.493, 3.157], [9.262, 10.934, 2.98], [4.342, 1.9, 10.727], [7.162, 9.556, 3.97], [2.011, 0.289, 9.377], [7.64, 0.849, 4.873], [8.503, 8.495, 10.509], [5.492, 7.994, 2.698], [1.731, 6.425, 6.88], [3.543, 4.515, 11.086], [6.247, 3.894, 1.526], [3.524, 11.088, 5.587], [9.955, 2.045, 6.306], [4.264, 4.975, 8.757], [3.902, 1.623, 8.072], [4.417, 7.648, 0.37], [1.871, 8.886, 0.593], [5.893, 10.324, 6.965], [3.532, 4.695, 2.62], [7.302, 10.257, 9.136], [6.609, 5.267, 7.577], [6.251, 2.105, 9.017], [4.573, 1.74, 2.166], [3.652, 4.845, 5.922], [6.447, 6.932, 4.873], [2.337, 2.57, 1.265], [1.367, 8.113, 8.926], [5.929, 2.669, 3.964], [2.993, 0.0, 1.103], [1.466, 1.754, 7.138], [5.764, 8.133, 8.536], [9.362, 10.081, 5.358], [8.222, 2.591, 10.725], [6.37, 9.464, 0.563], [4.867, 8.893, 5.072], [8.022, 8.688, 7.153], [4.901, 10.803, 9.581], [10.571, 6.22, 8.333]], "Si": [[10.026, 4.966, 7.501], [7.762, 4.415, 6.977], [2.692, 4.192, 1.368], [6.71, 9.27, 7.942], [8.422, 6.974, 0.02], [8.368, 1.497, 0.753], [4.918, 1.244, 9.302], [2.342, 1.603, 8.545], [5.986, 2.512, 2.292], [8.341, 10.608, 4.269], [3.521, 1.501, 0.952], [9.506, 9.375, 6.816], [4.436, 9.981, 6.245], [2.316, 5.634, 5.501], [11.084, 2.354, 7.4], [7.329, 2.413, 4.779], [1.076, 6.667, 8.364], [2.953, 4.518, 9.549], [5.766, 8.033, 1.095], [6.099, 8.356, 4.185], [10.035, 6.681, 2.477], [1.871, 10.06, 1.695], [7.574, 9.824, 10.674], [10.577, 0.656, 2.485]]}}, "structure_relaxed_by_dft": {"cubic_cell_side_angstrom": 11.087, "positions_angstrom": {"Ba": [[3.283, 2.403, 4.98], [11.008, 10.075, 10.009], [10.501, 4.071, 10.685]], "La": [[4.835, 6.573, 6.915], [2.428, 6.872, 2.215], [3.464, 9.119, 9.713], [6.406, 4.291, 10.112], [10.748, 3.735, 3.642], [8.431, 1.324, 8.073], [1.624, 8.88, 5.443], [7.262, 5.528, 3.14]], "O": [[8.775, 4.047, 8.22], [8.427, 3.463, 3.947], [7.252, 3.045, 6.251], [1.216, 4.503, 5.044], [2.16, 3.137, 9.406], [0.173, 4.064, 7.48], [1.663, 5.675, 9.476], [7.224, 1.507, 1.861], [0.263, 6.986, 2.942], [10.772, 8.342, 6.527], [0.505, 10.781, 1.583], [9.893, 1.718, 1.389], [2.601, 6.857, 4.621], [9.829, 7.196, 0.737], [0.298, 1.48, 3.564], [0.976, 4.473, 1.667], [8.625, 7.34, 3.125], [9.445, 5.149, 2.206], [10.546, 1.928, 8.873], [3.545, 8.838, 7.131], [8.988, 5.263, 6.203], [8.419, 0.031, 0.011], [8.345, 5.703, 10.168], [7.003, 6.944, 0.786], [9.718, 10.444, 7.85], [2.177, 9.29, 3.111], [9.294, 10.858, 2.91], [4.421, 1.887, 10.744], [7.124, 9.59, 3.968], [2.052, 0.344, 9.407], [7.742, 0.896, 4.816], [8.421, 8.536, 10.306], [5.584, 7.915, 2.66], [1.779, 6.44, 6.933], [3.156, 4.635, 0.246], [6.153, 3.896, 1.506], [3.369, 10.986, 5.68], [9.952, 2.116, 6.311], [4.252, 5.011, 9.018], [3.905, 1.759, 8.099], [4.384, 7.642, 0.393], [1.817, 8.755, 0.57], [5.87, 10.242, 6.858], [3.317, 4.392, 2.834], [7.271, 10.314, 9.015], [6.542, 5.202, 7.596], [6.309, 2.107, 8.973], [4.641, 1.616, 2.204], [3.642, 4.829, 5.99], [6.401, 6.956, 4.911], [2.353, 2.296, 1.267], [1.346, 8.211, 8.867], [6.027, 2.725, 3.943], [3.143, 10.886, 1.067], [1.5, 1.847, 7.183], [5.789, 8.121, 8.553], [9.379, 10.026, 5.299], [8.226, 2.681, 10.729], [6.344, 9.476, 0.506], [4.772, 8.923, 4.922], [8.003, 8.643, 7.091], [4.891, 10.808, 9.474], [10.52, 6.308, 8.329]], "Si": [[9.985, 5.026, 7.515], [7.745, 4.432, 6.964], [2.484, 3.905, 1.568], [6.705, 9.244, 7.882], [8.431, 7.049, 10.996], [8.388, 1.532, 0.728], [4.953, 1.289, 9.27], [2.347, 1.689, 8.598], [5.994, 2.502, 2.29], [8.367, 10.584, 4.214], [3.621, 1.34, 0.967], [9.5, 9.287, 6.747], [4.396, 9.897, 6.199], [2.267, 5.568, 5.575], [11.071, 2.414, 7.402], [7.462, 2.471, 4.722], [1.045, 6.738, 8.372], [2.875, 4.592, 9.715], [5.774, 8.027, 1.046], [6.085, 8.363, 4.165], [9.895, 6.745, 2.337], [1.918, 9.93, 1.667], [7.522, 9.868, 10.556], [10.605, 0.649, 2.464]]}}, "run_times": ["melt and quench on the learned potential PET-MAD-S 1.6 (with VASP's single points, to correct its pressure), 6 runs (98 to 104 atoms): 7,588 to 11,024 s each on 4 vCPUs (AMD EPYC).", "r²SCAN+rVV10 relaxation in VASP, 6 runs (98 to 104 atoms): 388 to 2,863 s each on 16 vCPUs (AMD EPYC).", "r²SCAN response to a field in VASP, 4 runs (101 to 104 atoms): 1,734 to 2,878 s each on 16 vCPUs (AMD EPYC).", "r²SCAN response to a field in VASP (again, by damped steps, as the Born charges had missed their sum rule) (101 atoms): 2,984 s on 16 vCPUs (AMD EPYC).", "r²SCAN+rVV10 force constants in VASP, 4 runs (101 to 104 atoms): 960 to 1,885 s each on 16 vCPUs (AMD EPYC).", "r²SCAN+rVV10 elastic constants in VASP, 6 runs (98 to 104 atoms): 964 to 1,851 s each on 16 vCPUs (AMD EPYC, Intel Xeon).", "HSE06 levels in VASP, 4 runs (101 to 104 atoms): 243 to 637 s each on 16 vCPUs (AMD EPYC).", "r²SCAN optical spectrum in VASP, 4 runs (101 to 104 atoms): 883 to 1,137 s each on 16 vCPUs (AMD EPYC)."]}